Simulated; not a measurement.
{"formula": "Ca8P5H", "space_group": "I-4", "property": "effective masses", "method": {"name": "r²SCAN without spin–orbit coupling or phonons, as the bare bands' conductivity masses, averaged over each edge's carriers at 300 K", "program": "The DFT code and BoltzTraP2 26.3.1", "known_error": "In our tests against HSE06 with spin–orbit coupling, r²SCAN's mean masses were 8% off for the electrons of 12 semiconductors and 13% off for the holes of nine, which were mostly too light."}, "notes": ["A carrier's mass is the harmonic mean over directions.", "The distance to the next band is the least at one k-point, among the states within 0.1 eV of the edge.", "Coordinates of k are in the reciprocal axes of the conventional cell.", "The remaining notes are on the crystal's structure and ground state.", "The gap in r²SCAN is typically 20 to 30% too narrow, by our tests."], "values": {"electron_mass_mₑ": 2.5, "electron_masses_by_direction_mₑ": {"in the ab plane": 2.9, "along c": 2.0}, "electron_density_of_states_mass_mₑ": 3.6, "effective_density_of_conduction_states_at_300_K_per_cm3": 1.7e+20, "conduction_bottom_at": "zone-boundary point k = (0.5, 0.5, 0)", "distance_to_the_next_conduction_band_eV": 0.18, "hole_mass_mₑ": 0.99, "hole_masses_by_direction_mₑ": {"in the ab plane": 0.91, "along c": 1.2}, "hole_density_of_states_mass_mₑ": 1.9, "effective_density_of_valence_states_at_300_K_per_cm3": 6.8e+19, "valence_top_at": "Γ", "distance_to_the_next_valence_band_eV": 0.0}, "structure": {"cell": {"a": 8.661, "c": 8.74}, "sites": [["Ca", "8g", 0.0661, 0.179, 0.304], ["Ca", "8g", 0.0732, 0.3105, 0.9277], ["P", "2a", 0, 0, 0], ["P", "8g", 0.1336, 0.2497, 0.6169], ["H", "2c", 0, 0.5, 0.25]], "relaxed_in": "r²SCAN", "starting_structure": "a calculated one from the Alexandria database"}, "ground_state": {"method": "r²SCAN", "program": "dft", "energy_above_hull_meV_per_atom": 47, "magnetic_order": "none"}, "notes_on_the_results": {"notes": ["Two bands meet at the valence top, to within 5 meV."]}, "run_times": {"this_property": ["r²SCAN single point with band energies (14 atoms, 3×3×3 k-mesh, bands at 32 k-points): 25 s on 4 vCPUs (Intel Xeon).", "r²SCAN single point with band energies, 5 runs (14 atoms, 3×3×3 k-mesh): from 11 s (bands at 62 k-points) to 35 s (bands at 320 k-points) on 16 vCPUs (Intel Xeon), summing to 2.1 min.", "BoltzTraP2, band interpolation and Boltzmann transport (14 atoms, 6 bands, 540 irreducible k-points): 14 s on 4 vCPUs (Intel Xeon).", "Together these used 37 vCPU-minutes."]}}